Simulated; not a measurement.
{"formula": "C4H9N3O2", "space_group": "P2_1/c", "property": "electric field gradients and quadrupole couplings", "method": {"name": "r²SCAN+rVV10", "program": "dft", "known_error": "In our tests on 74 crystals, 83 quadrupole couplings of various elements lay typically 10% from the measured ones, and within 25% four times in five, though small ones can be far off."}, "notes": ["The gradients are for atoms at rest. Vzz is the tensor's principal value of largest size. A coupling is the size of eQVzz/h, for the isotope's tabulated quadrupole moment Q (Stone, IAEA, INDC(NDS)-0833, 2021). A site's number counts its element's sites in the structure's order.", "Our tests had no ²H, and no ¹⁴N in a molecule. Where water or a CH₃, NH₃ or NH₄ group turns, a measured coupling is an average, and can be far smaller.", "The remaining notes are on the crystal's structure and ground state.", "In a crystal of molecules, the gap in r²SCAN+rVV10 was typically 35 to 45% narrower than by G₀W₀ in our tests."], "structure": {"cell": {"a": 9.708, "b": 5.587, "c": 11.72, "beta": 106.21}, "sites": [["C", "4e", 0.1216, 0.1638, 0.0716], ["C", "4e", 0.2489, 0.5182, 0.1598], ["C", "4e", 0.2796, 0.0475, 0.3985], ["C", "4e", 0.3326, 0.1962, 0.5123], ["H", "4e", 0.0255, 0.254, 0.5131], ["H", "4e", 0.043, 0.007, 0.6736], ["H", "4e", 0.1475, 0.0023, 0.0301], ["H", "4e", 0.1014, 0.1143, 0.1556], ["H", "4e", 0.1518, 0.7037, 0.2661], ["H", "4e", 0.3352, 0.1162, 0.9867], ["H", "4e", 0.3559, 0.6831, 0.7322], ["H", "4e", 0.4434, 0.1462, 0.5561], ["H", "4e", 0.4537, 0.6271, 0.164], ["O", "4e", 0.1639, 0.5657, 0.88], ["O", "4e", 0.361, 0.0511, 0.3315], ["N", "4e", 0.1428, 0.5603, 0.2097], ["N", "4e", 0.2439, 0.1772, 0.5925], ["N", "4e", 0.3584, 0.6707, 0.1794]], "relaxed_in": "r²SCAN+rVV10", "starting_structure": "a measured one from the Crystallography Open Database"}, "values": {"sites": {"C1": {"Vzz_1e21_V_per_m2": 3.23, "asymmetry": 0.08}, "C2": {"Vzz_1e21_V_per_m2": 2.39, "asymmetry": 0.14}, "C3": {"Vzz_1e21_V_per_m2": 3.87, "asymmetry": 0.23}, "C4": {"Vzz_1e21_V_per_m2": 3.04, "asymmetry": 0.27}, "H1": {"Vzz_1e21_V_per_m2": 2.7, "asymmetry": 0.08, "isotope": "2H", "quadrupole_coupling_size_MHz": 0.186, "highest_NQR_line_MHz": 0.144}, "H2": {"Vzz_1e21_V_per_m2": 3.29, "asymmetry": 0.19, "isotope": "2H", "quadrupole_coupling_size_MHz": 0.227, "highest_NQR_line_MHz": 0.181}, "H3": {"Vzz_1e21_V_per_m2": 2.75, "asymmetry": 0.1, "isotope": "2H", "quadrupole_coupling_size_MHz": 0.19, "highest_NQR_line_MHz": 0.147}, "H4": {"Vzz_1e21_V_per_m2": 2.71, "asymmetry": 0.07, "isotope": "2H", "quadrupole_coupling_size_MHz": 0.187, "highest_NQR_line_MHz": 0.143}, "H5": {"Vzz_1e21_V_per_m2": 2.81, "asymmetry": 0.22, "isotope": "2H", "quadrupole_coupling_size_MHz": 0.194, "highest_NQR_line_MHz": 0.157}, "H6": {"Vzz_1e21_V_per_m2": 2.71, "asymmetry": 0.09, "isotope": "2H", "quadrupole_coupling_size_MHz": 0.187, "highest_NQR_line_MHz": 0.144}, "H7": {"Vzz_1e21_V_per_m2": 2.7, "asymmetry": 0.23, "isotope": "2H", "quadrupole_coupling_size_MHz": 0.187, "highest_NQR_line_MHz": 0.151}, "H8": {"Vzz_1e21_V_per_m2": 2.62, "asymmetry": 0.09, "isotope": "2H", "quadrupole_coupling_size_MHz": 0.181, "highest_NQR_line_MHz": 0.14}, "H9": {"Vzz_1e21_V_per_m2": 3.05, "asymmetry": 0.19, "isotope": "2H", "quadrupole_coupling_size_MHz": 0.211, "highest_NQR_line_MHz": 0.168}, "O1": {"Vzz_1e21_V_per_m2": -12.9, "asymmetry": 0.48, "isotope": "17O", "quadrupole_coupling_size_MHz": 7.97, "highest_NQR_line_MHz": 2.29}, "O2": {"Vzz_1e21_V_per_m2": -11.9, "asymmetry": 0.66, "isotope": "17O", "quadrupole_coupling_size_MHz": 7.35, "highest_NQR_line_MHz": 2.06}, "N1": {"Vzz_1e21_V_per_m2": -7.51, "asymmetry": 0.46, "Vzz_axis": "at 86° to the line to its nearest atom, an H", "isotope": "14N", "quadrupole_coupling_size_MHz": 3.71, "highest_NQR_line_MHz": 3.21}, "N2": {"Vzz_1e21_V_per_m2": -10.3, "asymmetry": 0.05, "Vzz_axis": "at 85° to its shortest bond (to C)", "isotope": "14N", "quadrupole_coupling_size_MHz": 5.11, "highest_NQR_line_MHz": 3.9}, "N3": {"Vzz_1e21_V_per_m2": -6.95, "asymmetry": 0.56, "Vzz_axis": "at 85° to the line to its nearest atom, an H", "isotope": "14N", "quadrupole_coupling_size_MHz": 3.44, "highest_NQR_line_MHz": 3.06}}}, "ground_state": {"method": "r²SCAN+rVV10", "program": "dft", "energy_above_hull_meV_per_atom": 106, "magnetic_order": "none"}, "notes_on_the_results": {"notes": ["By Löwdin's projections, N1's p orbital along the axis of Vzz holds 1.68 electrons, and the two across it 1.29 each on average; N2's p orbital along the axis of Vzz holds 1.61 electrons, and the two across it 1.16 each on average; N3's p orbital along the axis of Vzz holds 1.67 electrons, and the two across it 1.30 each on average. These counts move charge from anions to cations, so they compare only between sites with like neighbours, and to about 0.03 electron. In our tests such counts followed large changes of a gradient, but not always those of about 10%.", "The remaining notes are on the crystal's structure and ground state.", "Its volume ends 5% smaller than in the measured structure from which it began. The calculation leaves out thermal and zero-point expansion."]}, "run_times": {"this_property": ["r²SCAN+rVV10 single point with electric field gradients (72 atoms, 72 k-points): 26 s on 16 vCPUs (Intel Xeon).", "r²SCAN+rVV10 single point (72 atoms, 72 k-points): 17 s on 16 vCPUs (AMD EPYC).", "Together these used 11 vCPU-minutes."]}}